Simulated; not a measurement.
{"formula": "Na2Te2O7", "space_group": "Imma", "property": "Raman spectrum", "method": {"name": "harmonic modes at Γ, from force constants, Born charges and Raman tensors by perturbation theory in r²SCAN, with Placzek's formula for a powder's areas at 532 nm and 300 K, off resonance", "program": "The DFT code, with our own scripts for the modes, their symmetries and their areas", "known_error": "In our tests on 40 insulators, half of 110 measured Raman lines were met within 1.4%, and nine in ten within 7%; the line of largest area was the one that is measured strongest in 8 of 10 crystals (whose spectra we took from memory), and no efficiency was set against a measured one."}, "notes": ["Strongest means of largest area. Widths aren't calculated, and a narrow line may stand taller.", "Only a few kinds of bond are examined in naming a mode's motion, so it may also stretch others.", "The values leave out spin–orbit coupling.", "The remaining notes are on the crystal's structure and ground state.", "The gap in r²SCAN is typically 20 to 30% too narrow, by our tests."], "caution": "Some of these results are doubtful; see the notes after them.", "values": {"lines_allowed_by_symmetry": 21, "strongest_line_cm-1": 741, "strongest_line_percent_of_area": 53, "strongest_line_efficiency_1e-9_per_cm_per_sr": 610, "total_efficiency_1e-9_per_cm_per_sr": 1200, "lines": [{"frequency_cm-1": 83, "symmetry": "B1g", "area_percent_of_strongest": "<1", "kinetic_energy_and_motion": "O 100%"}, {"frequency_cm-1": 122, "symmetry": "B3g", "area_percent_of_strongest": 3, "kinetic_energy_and_motion": "O 100%"}, {"frequency_cm-1": 201, "symmetry": "B3g", "area_percent_of_strongest": "<1", "kinetic_energy_and_motion": "O 100%"}, {"frequency_cm-1": 250, "symmetry": "B2g", "area_percent_of_strongest": 4, "kinetic_energy_and_motion": "O 100%"}, {"frequency_cm-1": 260, "symmetry": "Ag", "area_percent_of_strongest": 6, "kinetic_energy_and_motion": "O 100%"}, {"frequency_cm-1": 295, "symmetry": "B1g", "area_percent_of_strongest": "<1", "kinetic_energy_and_motion": "O 100%"}, {"frequency_cm-1": 320, "symmetry": "Ag", "area_percent_of_strongest": 1, "kinetic_energy_and_motion": "O 100%"}, {"frequency_cm-1": 337, "symmetry": "B3g", "area_percent_of_strongest": "<1", "kinetic_energy_and_motion": "O 100%"}, {"frequency_cm-1": 342, "symmetry": "B2g", "area_percent_of_strongest": "<1", "kinetic_energy_and_motion": "O 100%"}, {"frequency_cm-1": 398, "symmetry": "B1g", "area_percent_of_strongest": 1, "kinetic_energy_and_motion": "O 100%"}, {"frequency_cm-1": 428, "symmetry": "Ag", "area_percent_of_strongest": "<1", "kinetic_energy_and_motion": "O 100%"}, {"frequency_cm-1": 434, "symmetry": "B2g", "area_percent_of_strongest": "<1", "kinetic_energy_and_motion": "O 100%"}, {"frequency_cm-1": 456, "symmetry": "B3g", "area_percent_of_strongest": 2, "kinetic_energy_and_motion": "O 100%"}, {"frequency_cm-1": 470, "symmetry": "Ag", "area_percent_of_strongest": 40, "kinetic_energy_and_motion": "O 100%"}, {"frequency_cm-1": 624, "symmetry": "B1g", "area_percent_of_strongest": "<1", "kinetic_energy_and_motion": "O 100%; stretches Te–O"}, {"frequency_cm-1": 640, "symmetry": "B2g", "area_percent_of_strongest": "<1", "kinetic_energy_and_motion": "O 100%; stretches Te–O"}, {"frequency_cm-1": 683, "symmetry": "B3g", "area_percent_of_strongest": "<1", "kinetic_energy_and_motion": "O 100%; stretches Te–O"}, {"frequency_cm-1": 741, "symmetry": "Ag", "area_percent_of_strongest": 100, "kinetic_energy_and_motion": "O 100%; stretches Te–O"}, {"frequency_cm-1": 805, "symmetry": "B3g", "area_percent_of_strongest": 2, "kinetic_energy_and_motion": "O 100%; stretches Te–O"}, {"frequency_cm-1": 821, "symmetry": "Ag", "area_percent_of_strongest": 23, "kinetic_energy_and_motion": "O 100%; stretches Te–O"}, {"frequency_cm-1": 841, "symmetry": "B2g", "area_percent_of_strongest": 3, "kinetic_energy_and_motion": "O 100%; stretches Te–O"}], "optical_modes_by_where_symmetry_allows_them": {"Raman": "6Ag + 4B1g + 5B2g + 6B3g", "infrared": "13B1u + 11B2u + 10B3u", "neither Raman nor infrared": "8Au"}, "mean_electronic_permittivity": 3.52}, "structure": {"cell": {"a": 7.251, "b": 10.124, "c": 7.46}, "sites": [["Na", "4a", 0, 0, 0], ["Na", "4c", 0.25, 0.25, 0.25], ["Te", "4b", 0, 0, 0.5], ["Te", "4d", 0.25, 0.25, 0.75], ["O", "4e", 0, 0.25, 0.8406], ["O", "8h", 0, 0.0815, 0.2816], ["O", "16j", 0.2069, 0.1208, 0.5689]], "relaxed_in": "r²SCAN", "starting_structure": "a calculated one from the Materials Project"}, "ground_state": {"method": "r²SCAN", "program": "dft", "energy_above_hull_meV_per_atom": 0, "magnetic_order": "none"}, "notes_on_the_results": {"notes": ["In the vibration at 741 cm⁻¹, with the largest move of an atom taken as 0.1 Å, the first-order changes of length include −0.02 to +0.10 Å for Te–O (1.83 to 2.00 Å long, and changing most at 1.83) and −0.07 to −0.01 Å for Na–O (2.26 to 2.51 Å long, and changing most at 2.26).", "For the three strongest lines, the sites with at least 15% of the kinetic energy are: O2 (88%) in the Ag line at 741 cm⁻¹; O3 (59%) and O1 (38%) in the Ag line at 470 cm⁻¹; O3 (88%) in the Ag line at 821 cm⁻¹. An element's sites are numbered in the structure's order.", "With a least direct gap of only 1.62 eV in r²SCAN, the Raman strengths are rough, and in our test a gap of 1.2 eV gave ZnO the wrong strongest line. They grow fast as a gap narrows, so any error in the gap shows in them, and a laser of 2.33 eV that is near the real gap, or above it, gives other strengths, by resonance.", "A separate calculation of its harmonic spectrum, by frozen waves, found no imaginary mode at its own wavevectors."]}, "run_times": {"this_property": ["r²SCAN DFPT Γ-point phonons, permittivity and Born charges with their ground state (22 atoms, 72 k-points, further k-points of its own for the field's response): 95 s on 16 vCPUs (AMD EPYC).", "r²SCAN DFPT Raman tensors and χ⁽²⁾ with their ground state (22 atoms, 4×4×4 k-mesh, further k-points of its own for the field's response): 2.2 min on 16 vCPUs (AMD EPYC).", "Together these used 60 vCPU-minutes."]}}